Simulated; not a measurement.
{"formula": "C16H11F3O", "space_group": "P-1", "property": "electric field gradients and quadrupole couplings", "method": {"name": "r²SCAN+rVV10", "program": "dft", "known_error": "In our tests on 74 crystals, 83 quadrupole couplings of various elements lay typically 10% from the measured ones, and within 25% four times in five, though small ones can be far off."}, "notes": ["The gradients are for atoms at rest. Vzz is the tensor's principal value of largest size. A coupling is the size of eQVzz/h, for the isotope's tabulated quadrupole moment Q (Stone, IAEA, INDC(NDS)-0833, 2021). A site's number counts its element's sites in the structure's order.", "Our tests had no ²H. Where water or a CH₃, NH₃ or NH₄ group turns, a measured coupling is an average, and can be far smaller.", "The remaining notes are on the crystal's structure and ground state.", "In a crystal of molecules, the gap in r²SCAN+rVV10 was typically 35 to 45% narrower than by G₀W₀ in our tests."], "values": {"sites": {"C1": {"Vzz_1e21_V_per_m2": 3.36, "asymmetry": 0.11}, "C2": {"Vzz_1e21_V_per_m2": -1.95, "asymmetry": 0.71}, "C3": {"Vzz_1e21_V_per_m2": 3.27, "asymmetry": 0.16}, "C4": {"Vzz_1e21_V_per_m2": 3.17, "asymmetry": 0.07}, "C5": {"Vzz_1e21_V_per_m2": -4.2, "asymmetry": 0.03}, "C6": {"Vzz_1e21_V_per_m2": 2.78, "asymmetry": 0.2}, "C7": {"Vzz_1e21_V_per_m2": 3.06, "asymmetry": 0.06}, "C8": {"Vzz_1e21_V_per_m2": 3.05, "asymmetry": 0.04}, "C9": {"Vzz_1e21_V_per_m2": 3.35, "asymmetry": 0.08}, "C10": {"Vzz_1e21_V_per_m2": 2.53, "asymmetry": 0.44}, "C11": {"Vzz_1e21_V_per_m2": 3.47, "asymmetry": 0.09}, "C12": {"Vzz_1e21_V_per_m2": 3.95, "asymmetry": 0.36}, "C13": {"Vzz_1e21_V_per_m2": 3.38, "asymmetry": 0.1}, "C14": {"Vzz_1e21_V_per_m2": 3.08, "asymmetry": 0.09}, "C15": {"Vzz_1e21_V_per_m2": 2.59, "asymmetry": 0.31}, "C16": {"Vzz_1e21_V_per_m2": 4.57, "asymmetry": 0.19}, "H1": {"Vzz_1e21_V_per_m2": 2.81, "asymmetry": 0.07, "isotope": "2H", "quadrupole_coupling_size_MHz": 0.194, "highest_NQR_line_MHz": 0.149}, "H2": {"Vzz_1e21_V_per_m2": 2.88, "asymmetry": 0.06, "isotope": "2H", "quadrupole_coupling_size_MHz": 0.199, "highest_NQR_line_MHz": 0.152}, "H3": {"Vzz_1e21_V_per_m2": 2.79, "asymmetry": 0.07, "isotope": "2H", "quadrupole_coupling_size_MHz": 0.193, "highest_NQR_line_MHz": 0.148}, "H4": {"Vzz_1e21_V_per_m2": 2.79, "asymmetry": 0.08, "isotope": "2H", "quadrupole_coupling_size_MHz": 0.193, "highest_NQR_line_MHz": 0.149}, "H5": {"Vzz_1e21_V_per_m2": 2.85, "asymmetry": 0.06, "isotope": "2H", "quadrupole_coupling_size_MHz": 0.197, "highest_NQR_line_MHz": 0.15}, "H6": {"Vzz_1e21_V_per_m2": 2.86, "asymmetry": 0.04, "isotope": "2H", "quadrupole_coupling_size_MHz": 0.198, "highest_NQR_line_MHz": 0.15}, "H7": {"Vzz_1e21_V_per_m2": 2.89, "asymmetry": 0.06, "isotope": "2H", "quadrupole_coupling_size_MHz": 0.2, "highest_NQR_line_MHz": 0.152}, "H8": {"Vzz_1e21_V_per_m2": 2.85, "asymmetry": 0.05, "isotope": "2H", "quadrupole_coupling_size_MHz": 0.197, "highest_NQR_line_MHz": 0.15}, "H9": {"Vzz_1e21_V_per_m2": 2.88, "asymmetry": 0.05, "isotope": "2H", "quadrupole_coupling_size_MHz": 0.199, "highest_NQR_line_MHz": 0.152}, "H10": {"Vzz_1e21_V_per_m2": 2.82, "asymmetry": 0.08, "isotope": "2H", "quadrupole_coupling_size_MHz": 0.195, "highest_NQR_line_MHz": 0.15}, "H11": {"Vzz_1e21_V_per_m2": 2.75, "asymmetry": 0.04, "isotope": "2H", "quadrupole_coupling_size_MHz": 0.19, "highest_NQR_line_MHz": 0.144}, "O": {"Vzz_1e21_V_per_m2": -17.4, "asymmetry": 0.15, "Vzz_axis": "at 90° to its shortest bond (to C)", "isotope": "17O", "quadrupole_coupling_size_MHz": 10.8, "highest_NQR_line_MHz": 3.22}, "F1": {"Vzz_1e21_V_per_m2": 27.3, "asymmetry": 0.03}, "F2": {"Vzz_1e21_V_per_m2": 27.2, "asymmetry": 0.05}, "F3": {"Vzz_1e21_V_per_m2": 27.1, "asymmetry": 0.06}}}, "structure": {"cell": {"a": 5.79, "b": 7.07, "c": 14.706, "alpha": 95.9, "beta": 94.68, "gamma": 92.54}, "sites": [["C", "2i", 0.0319, 0.1224, 0.1726], ["C", "2i", 0.0889, 0.8079, 0.6486], ["C", "2i", 0.1216, 0.1134, 0.3355], ["C", "2i", 0.1799, 0.0789, 0.2454], ["C", "2i", 0.1627, 0.7704, 0.5536], ["C", "2i", 0.1827, 0.8007, 0.8117], ["C", "2i", 0.2159, 0.5939, 0.2467], ["C", "2i", 0.2406, 0.7668, 0.7211], ["C", "2i", 0.2482, 0.6238, 0.1565], ["C", "2i", 0.317, 0.7569, 0.974], ["C", "2i", 0.354, 0.2687, 0.7961], ["C", "2i", 0.3506, 0.7599, 0.8847], ["C", "2i", 0.3954, 0.6365, 0.3155], ["C", "2i", 0.3889, 0.2939, 0.706], ["C", "2i", 0.4648, 0.6927, 0.1345], ["C", "2i", 0.4864, 0.2762, 0.9606], ["H", "2i", 0.0813, 0.0956, 0.1031], ["H", "2i", 0.0494, 0.5378, 0.2635], ["H", "2i", 0.1064, 0.5903, 0.1036], ["H", "2i", 0.148, 0.7777, 0.9991], ["H", "2i", 0.238, 0.0784, 0.3921], ["H", "2i", 0.1872, 0.2168, 0.8144], ["H", "2i", 0.2486, 0.2612, 0.6525], ["H", "2i", 0.3423, 0.0152, 0.2326], ["H", "2i", 0.3685, 0.6138, 0.3857], ["H", "2i", 0.4047, 0.706, 0.708], ["H", "2i", 0.4775, 0.272, 0.1353], ["O", "2i", 0.2853, 0.2747, 0.9824], ["F", "2i", 0.0084, 0.2116, 0.5119], ["F", "2i", 0.2393, 0.593, 0.5376], ["F", "2i", 0.3408, 0.8912, 0.5387]], "relaxed_in": "r²SCAN+rVV10", "starting_structure": "a measured one from the Crystallography Open Database"}, "ground_state": {"method": "r²SCAN+rVV10", "program": "dft", "energy_above_hull_meV_per_atom": 227, "magnetic_order": "none"}, "notes_on_the_results": {"notes": ["By Löwdin's projections, O's p orbital along the axis of Vzz holds 1.85 electrons, and the two across it 1.45 each on average. These counts move charge from anions to cations, so they compare only between sites with like neighbours, and to about 0.03 electron. In our tests such counts followed large changes of a gradient, but not always those of about 10%.", "The remaining notes are on the crystal's structure and ground state.", "Its volume ends 5% smaller than in the measured structure from which it began. The calculation leaves out thermal and zero-point expansion."]}, "run_times": {"this_property": ["r²SCAN+rVV10 single point with electric field gradients (62 atoms, 80 k-points): 65 s on 16 vCPUs (Intel Xeon).", "r²SCAN+rVV10 single point (62 atoms, 80 k-points): 33 s on 16 vCPUs (AMD EPYC).", "Together these used 26 vCPU-minutes."]}}